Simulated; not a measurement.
{"material": "amorphous Ta₀.₆Si₀.₄O₁.₄N₀.₆ on 4H-SiC", "family": "amorphous insulators on GaN and silicon carbide", "design": {"channel": "4H-SiC", "host": "Ta", "guest": "Si", "share": 0.4, "nitrogen": 0.3}, "what": "one periodic stack of amorphous Ta₀.₆Si₀.₄O₁.₄N₀.₆ and 4H-SiC(0001), with two interfaces", "formula": "Ta21C120H24N25O55Si134", "method": "Quenched from the melt with the learned potential PET-MAD, and partly relaxed in r²SCAN with the channel's inner planes held. The barriers use this stack's line-up, HSE06 edges for the channel, and dielectric-dependent PBE0 edges for the vibrating glass. The channel is two mirrored halves, whose backs are capped with hydrogen and face each other across a gap.", "check_against_measurements": {"summary": "Barriers for holes were compared with 18 photoemission values from three groups, mostly of simple oxides on GaN. A change of insulator within one group's values was 0.63 eV off, against 1.03 eV for predicting no change, but among the metal oxides alone it was hardly better than predicting no change. Barriers for electrons failed the same check (1.6 eV off, no better than no change), and oxynitrides, the interface's own dipole and the other properties are unchecked.", "properties": {"barrier for holes": {"bar": "missed, with an error in a change of 0.63 eV, where 0.5 was allowed and predicting no change gives 1.03", "least_change_taken_as_resolved": "0.65 eV"}}, "failed": {"barrier for electrons": "an error in a change of 1.63 eV, against a bar of 0.50 and 1.60 for predicting no change"}}, "known_limit": "Against 12 measured cases on GaN and SiC, ten of this method's conduction edges were within about 0.8 eV, as often high as low. MgO's was about 3 eV too low, and that of an oxide of Al and Ti 1.5 eV too high. So a change in the barrier for electrons between insulators was no better than predicting none.", "caveats": ["By our own rule, a cell is partly crystallised if its cations' strongest Bragg peak is over half a perfect crystal's. Glassy ones have 0.15 to 0.4 of it, and some lie between.", "The hybrid's gaps of these glasses can miss those of real films by about 2 eV either way. Silica's is 9.9 eV against a measured 8.9 (Afanas'ev and Stesmans, 2000), and MgO's barriers on GaN are 2.3 eV for holes and 0.1 for electrons, against a measured 1.2 and 2.8 (Supardan and colleagues, 2019)."], "quench_ps": 13.8, "partly_crystallised": false, "strongest_bragg_peak_of_the_cations": 0.222, "barriers_ev": {"electrons": 0.534, "holes": 0.82}, "r2scan_gap_at_one_k_point_ev": 2.309, "largest_force_left_ev_angstrom": 0.712, "structure_from_learned_potential": {"lattice_angstrom": [[9.228, 5.328, 0.0], [-9.228, 5.328, 0.0], [0.0, 0.0, 45.518]], "sites_fractional": [["Si", 0.9974, 0.5003, 0.6036], ["Si", 0.1659, 0.8376, 0.6025], ["Si", 0.0009, 0.002, 0.602], ["Si", 0.1671, 0.3382, 0.6011], ["Si", 0.3321, 0.6686, 0.6022], ["Si", 0.3344, 0.1708, 0.601], ["Si", 0.4992, 0.5078, 0.6004], ["Si", 0.6729, 0.8381, 0.6023], ["Si", 0.4962, 0.9973, 0.6029], ["Si", 0.6682, 0.3318, 0.6013], ["Si", 0.8305, 0.6658, 0.6009], ["Si", 0.8321, 0.1648, 0.6014], ["C", 0.1644, 0.6679, 0.5893], ["C", 0.3336, 0.0026, 0.588], ["C", 0.1669, 0.1697, 0.5882], ["C", 0.332, 0.5033, 0.5873], ["C", 0.502, 0.8333, 0.5894], ["C", 0.5019, 0.3382, 0.5891], ["C", 0.6681, 0.6711, 0.5874], ["C", 0.8354, 0.0015, 0.5874], ["C", 0.664, 0.1631, 0.5885], ["C", 0.8339, 0.5007, 0.5882], ["C", 0.9986, 0.8339, 0.5886], ["C", 0.9977, 0.3349, 0.5888], ["Si", 0.1658, 0.6666, 0.5472], ["Si", 0.3334, 0.0003, 0.5467], ["Si", 0.1663, 0.1669, 0.5466], ["Si", 0.333, 0.5008, 0.5462], ["Si", 0.5005, 0.8333, 0.5471], ["Si", 0.5004, 0.3341, 0.5468], ["Si", 0.6671, 0.668, 0.5462], ["Si", 0.8336, 0.9999, 0.5464], ["Si", 0.6658, 0.1654, 0.5468], ["Si", 0.8341, 0.5002, 0.5467], ["Si", 0.9998, 0.8335, 0.5468], ["Si", 0.9994, 0.3338, 0.5469], ["C", 0.1667, 0.5, 0.533], ["C", 0.3333, 0.8333, 0.533], ["C", 0.1667, 1.0, 0.533], ["C", 0.3333, 0.3333, 0.533], ["C", 0.5, 0.6667, 0.533], ["C", 0.5, 0.1667, 0.533], ["C", 0.6667, 0.5, 0.533], ["C", 0.8333, 0.8333, 0.533], ["C", 0.6667, 1.0, 0.533], ["C", 0.8333, 0.3333, 0.533], ["C", 0.0, 0.6667, 0.533], ["C", 0.0, 0.1667, 0.533], ["Si", 0.1667, 0.5, 0.4914], ["Si", 0.3333, 0.8333, 0.4914], ["Si", 0.1667, 1.0, 0.4914], ["Si", 0.3333, 0.3333, 0.4914], ["Si", 0.5, 0.6667, 0.4914], ["Si", 0.5, 0.1667, 0.4914], ["Si", 0.6667, 0.5, 0.4914], ["Si", 0.8333, 0.8333, 0.4914], ["Si", 0.6667, 1.0, 0.4914], ["Si", 0.8333, 0.3333, 0.4914], ["Si", 0.0, 0.6667, 0.4914], ["Si", 0.0, 0.1667, 0.4914], ["C", 0.1667, 0.6667, 0.4776], ["C", 0.3333, 0.0, 0.4776], ["C", 0.1667, 0.1667, 0.4776], ["C", 0.3333, 0.5, 0.4776], ["C", 0.5, 0.8333, 0.4776], ["C", 0.5, 0.3333, 0.4776], ["C", 0.6667, 0.6667, 0.4776], ["C", 0.8333, 0.0, 0.4776], ["C", 0.6667, 0.1667, 0.4776], ["C", 0.8333, 0.5, 0.4776], ["C", 0.0, 0.8333, 0.4776], ["C", 0.0, 0.3333, 0.4776], ["Si", 0.1667, 0.6667, 0.4361], ["Si", 0.3333, 0.0, 0.4361], ["Si", 0.1667, 0.1667, 0.4361], ["Si", 0.3333, 0.5, 0.4361], ["Si", 0.5, 0.8333, 0.4361], ["Si", 0.5, 0.3333, 0.4361], ["Si", 0.6667, 0.6667, 0.4361], ["Si", 0.8333, 0.0, 0.4361], ["Si", 0.6667, 0.1667, 0.4361], ["Si", 0.8333, 0.5, 0.4361], ["Si", 0.0, 0.8333, 0.4361], ["Si", 0.0, 0.3333, 0.4361], ["C", 1.0, 0.5, 0.4224], ["C", 0.1667, 0.8333, 0.4224], ["C", 0.0, 0.0, 0.4224], ["C", 0.1667, 0.3333, 0.4224], ["C", 0.3333, 0.6667, 0.4224], ["C", 0.3333, 0.1667, 0.4224], ["C", 0.5, 0.5, 0.4224], ["C", 0.6667, 0.8333, 0.4224], ["C", 0.5, 1.0, 0.4224], ["C", 0.6667, 0.3333, 0.4224], ["C", 0.8333, 0.6667, 0.4224], ["C", 0.8333, 0.1667, 0.4224], ["Si", 1.0, 0.5, 0.3808], ["Si", 0.1667, 0.8333, 0.3808], ["Si", 0.0, 0.0, 0.3808], ["Si", 0.1667, 0.3333, 0.3808], ["Si", 0.3333, 0.6667, 0.3808], ["Si", 0.3333, 0.1667, 0.3808], ["Si", 0.5, 0.5, 0.3808], ["Si", 0.6667, 0.8333, 0.3808], ["Si", 0.5, 1.0, 0.3808], ["Si", 0.6667, 0.3333, 0.3808], ["Si", 0.8333, 0.6667, 0.3808], ["Si", 0.8333, 0.1667, 0.3808], ["C", 0.1667, 0.6667, 0.3669], ["C", 0.3333, 0.0, 0.3669], ["C", 0.1667, 0.1667, 0.3669], ["C", 0.3333, 0.5, 0.3669], ["C", 0.5, 0.8333, 0.3669], ["C", 0.5, 0.3333, 0.3669], ["C", 0.6667, 0.6667, 0.3669], ["C", 0.8333, 0.0, 0.3669], ["C", 0.6667, 0.1667, 0.3669], ["C", 0.8333, 0.5, 0.3669], ["C", 0.0, 0.8333, 0.3669], ["C", 0.0, 0.3333, 0.3669], ["H", 0.1667, 0.6667, 0.3434], ["H", 0.3333, 0.0, 0.3434], ["H", 0.1667, 0.1667, 0.3434], ["H", 0.3333, 0.5, 0.3434], ["H", 0.5, 0.8333, 0.3434], ["H", 0.5, 0.3333, 0.3434], ["H", 0.6667, 0.6667, 0.3434], ["H", 0.8333, 0.0, 0.3434], ["H", 0.6667, 0.1667, 0.3434], ["H", 0.8333, 0.5, 0.3434], ["H", 0.0, 0.8333, 0.3434], ["H", 0.0, 0.3333, 0.3434], ["Si", 0.0048, 0.509, 0.0027], ["Si", 0.1659, 0.8344, 0.9995], ["Si", 0.0015, 0.0047, 0.9983], ["Si", 0.17, 0.3385, 0.0006], ["Si", 0.334, 0.6721, 0.0022], ["Si", 0.3323, 0.1701, 0.0003], ["Si", 0.4988, 0.5012, 0.0002], ["Si", 0.6687, 0.8387, 0.9987], ["Si", 0.5034, 0.0059, 0.9996], ["Si", 0.6767, 0.338, 0.9993], ["Si", 0.827, 0.6682, 0.9976], ["Si", 0.8397, 0.1756, 0.0008], ["C", 0.169, 0.6735, 0.0157], ["C", 0.3334, 0.0027, 0.013], ["C", 0.1658, 0.1696, 0.0144], ["C", 0.3354, 0.504, 0.0145], ["C", 0.5035, 0.8387, 0.0134], ["C", 0.5047, 0.3359, 0.0126], ["C", 0.6641, 0.6698, 0.013], ["C", 0.8353, 0.0049, 0.0127], ["C", 0.6703, 0.1705, 0.014], ["C", 0.8346, 0.5068, 0.014], ["C", 0.9976, 0.8348, 0.0121], ["C", 0.0042, 0.3394, 0.0147], ["Si", 0.1668, 0.6682, 0.0563], ["Si", 0.3331, 0.0003, 0.055], ["Si", 0.166, 0.1666, 0.0554], ["Si", 0.3338, 0.5005, 0.0557], ["Si", 0.5011, 0.8345, 0.0552], ["Si", 0.5012, 0.3337, 0.0549], ["Si", 0.6661, 0.6672, 0.0549], ["Si", 0.8338, 0.0008, 0.0549], ["Si", 0.6672, 0.1673, 0.0554], ["Si", 0.8331, 0.5016, 0.0553], ["Si", 0.9993, 0.8333, 0.0545], ["Si", 0.0008, 0.3339, 0.0558], ["C", 0.1667, 0.5, 0.069], ["C", 0.3333, 0.8333, 0.069], ["C", 0.1667, 1.0, 0.069], ["C", 0.3333, 0.3333, 0.069], ["C", 0.5, 0.6667, 0.069], ["C", 0.5, 0.1667, 0.069], ["C", 0.6667, 0.5, 0.069], ["C", 0.8333, 0.8333, 0.069], ["C", 0.6667, 1.0, 0.069], ["C", 0.8333, 0.3333, 0.069], ["C", 0.0, 0.6667, 0.069], ["C", 0.0, 0.1667, 0.069], ["Si", 0.1667, 0.5, 0.1106], ["Si", 0.3333, 0.8333, 0.1106], ["Si", 0.1667, 1.0, 0.1106], ["Si", 0.3333, 0.3333, 0.1106], ["Si", 0.5, 0.6667, 0.1106], ["Si", 0.5, 0.1667, 0.1106], ["Si", 0.6667, 0.5, 0.1106], ["Si", 0.8333, 0.8333, 0.1106], ["Si", 0.6667, 1.0, 0.1106], ["Si", 0.8333, 0.3333, 0.1106], ["Si", 0.0, 0.6667, 0.1106], ["Si", 0.0, 0.1667, 0.1106], ["C", 0.1667, 0.6667, 0.1245], ["C", 0.3333, 0.0, 0.1245], ["C", 0.1667, 0.1667, 0.1245], ["C", 0.3333, 0.5, 0.1245], ["C", 0.5, 0.8333, 0.1245], ["C", 0.5, 0.3333, 0.1245], ["C", 0.6667, 0.6667, 0.1245], ["C", 0.8333, 0.0, 0.1245], ["C", 0.6667, 0.1667, 0.1245], ["C", 0.8333, 0.5, 0.1245], ["C", 0.0, 0.8333, 0.1245], ["C", 0.0, 0.3333, 0.1245], ["Si", 0.1667, 0.6667, 0.166], ["Si", 0.3333, 0.0, 0.166], ["Si", 0.1667, 0.1667, 0.166], ["Si", 0.3333, 0.5, 0.166], ["Si", 0.5, 0.8333, 0.166], ["Si", 0.5, 0.3333, 0.166], ["Si", 0.6667, 0.6667, 0.166], ["Si", 0.8333, 0.0, 0.166], ["Si", 0.6667, 0.1667, 0.166], ["Si", 0.8333, 0.5, 0.166], ["Si", 0.0, 0.8333, 0.166], ["Si", 0.0, 0.3333, 0.166], ["C", 1.0, 0.5, 0.1797], ["C", 0.1667, 0.8333, 0.1797], ["C", 0.0, 0.0, 0.1797], ["C", 0.1667, 0.3333, 0.1797], ["C", 0.3333, 0.6667, 0.1797], ["C", 0.3333, 0.1667, 0.1797], ["C", 0.5, 0.5, 0.1797], ["C", 0.6667, 0.8333, 0.1797], ["C", 0.5, 1.0, 0.1797], ["C", 0.6667, 0.3333, 0.1797], ["C", 0.8333, 0.6667, 0.1797], ["C", 0.8333, 0.1667, 0.1797], ["Si", 1.0, 0.5, 0.2213], ["Si", 0.1667, 0.8333, 0.2213], ["Si", 0.0, 0.0, 0.2213], ["Si", 0.1667, 0.3333, 0.2213], ["Si", 0.3333, 0.6667, 0.2213], ["Si", 0.3333, 0.1667, 0.2213], ["Si", 0.5, 0.5, 0.2213], ["Si", 0.6667, 0.8333, 0.2213], ["Si", 0.5, 1.0, 0.2213], ["Si", 0.6667, 0.3333, 0.2213], ["Si", 0.8333, 0.6667, 0.2213], ["Si", 0.8333, 0.1667, 0.2213], ["C", 0.1667, 0.6667, 0.2351], ["C", 0.3333, 0.0, 0.2351], ["C", 0.1667, 0.1667, 0.2351], ["C", 0.3333, 0.5, 0.2351], ["C", 0.5, 0.8333, 0.2351], ["C", 0.5, 0.3333, 0.2351], ["C", 0.6667, 0.6667, 0.2351], ["C", 0.8333, 0.0, 0.2351], ["C", 0.6667, 0.1667, 0.2351], ["C", 0.8333, 0.5, 0.2351], ["C", 0.0, 0.8333, 0.2351], ["C", 0.0, 0.3333, 0.2351], ["H", 0.1667, 0.6667, 0.2586], ["H", 0.3333, 0.0, 0.2586], ["H", 0.1667, 0.1667, 0.2586], ["H", 0.3333, 0.5, 0.2586], ["H", 0.5, 0.8333, 0.2586], ["H", 0.5, 0.3333, 0.2586], ["H", 0.6667, 0.6667, 0.2586], ["H", 0.8333, 0.0, 0.2586], ["H", 0.6667, 0.1667, 0.2586], ["H", 0.8333, 0.5, 0.2586], ["H", 0.0, 0.8333, 0.2586], ["H", 0.0, 0.3333, 0.2586], ["N", 0.8043, 0.8426, 0.9097], ["O", 0.8446, 0.6282, 0.6913], ["O", 0.3242, 0.0828, 0.7992], ["N", 0.4876, 0.4143, 0.8014], ["O", 0.0424, 0.7658, 0.7857], ["Si", 0.5488, 0.5378, 0.8307], ["O", 0.3546, 0.6666, 0.7364], ["N", 0.6922, 0.069, 0.9166], ["O", 0.4756, 0.9047, 0.698], ["O", 0.5141, 0.0155, 0.9643], ["Ta", 0.1797, 0.4934, 0.6668], ["O", 0.8655, 0.045, 0.688], ["Ta", 0.4721, 0.8777, 0.7385], ["O", 0.7463, 0.4837, 0.7438], ["N", 0.3153, 0.1782, 0.963], ["O", 0.2751, 0.9718, 0.689], ["N", 0.0144, 0.5146, 0.9652], ["O", 0.0196, 0.8732, 0.8499], ["Ta", 0.7787, 0.4038, 0.8407], ["N", 0.9948, 0.5791, 0.8418], ["N", 0.8986, 0.3827, 0.9141], ["O", 0.1299, 0.4334, 0.8747], ["O", 0.028, 0.6921, 0.7318], ["O", 0.222, 0.5193, 0.8137], ["N", 0.8064, 0.7544, 0.7401], ["Ta", 0.3219, 0.242, 0.8194], ["O", 0.0406, 0.3387, 0.6892], ["Ta", 0.3262, 0.8496, 0.6673], ["O", 0.479, 0.4824, 0.9632], ["O", 0.254, 0.7972, 0.8334], ["Si", 0.7151, 0.8802, 0.8204], ["O", 0.7986, 0.332, 0.695], ["Si", 0.3345, 0.5091, 0.7273], ["O", 0.623, 0.7181, 0.6944], ["N", 0.6614, 0.9996, 0.8141], ["O", 0.4742, 0.9727, 0.6385], ["O", 0.4157, 0.8771, 0.915], ["N", 0.1652, 0.822, 0.9603], ["Si", 0.8187, 0.9009, 0.7589], ["O", 0.1767, 0.3655, 0.6365], ["O", 0.3648, 0.6961, 0.8711], ["O", 0.8082, 0.9299, 0.851], ["Ta", 0.5522, 0.4012, 0.7606], ["N", 0.0036, 0.0052, 0.9599], ["Si", 0.8593, 0.6372, 0.7277], ["Ta", 0.1141, 0.3904, 0.7796], ["O", 0.688, 0.53, 0.8438], ["O", 0.9174, 0.2632, 0.779], ["O", 0.7182, 0.3432, 0.964], ["O", 0.1933, 0.3474, 0.9646], ["Ta", 0.0729, 0.7689, 0.8264], ["O", 0.3264, 0.1725, 0.6374], ["O", 0.9422, 0.0567, 0.7456], ["Ta", 0.1674, 0.9962, 0.9425], ["Ta", 0.2327, 0.3328, 0.8764], ["Ta", 0.8252, 0.2333, 0.8881], ["O", 0.5958, 0.7051, 0.8231], ["O", 0.1265, 0.1569, 0.8545], ["Ta", 0.8046, 0.4455, 0.6678], ["O", 0.2037, 0.6321, 0.9174], ["N", 0.1781, 0.3635, 0.7407], ["O", 0.5047, 0.5455, 0.6356], ["Si", 0.8477, 0.0129, 0.6532], ["O", 0.8081, 0.6477, 0.637], ["N", 0.6424, 0.8538, 0.7481], ["N", 0.3241, 0.3257, 0.9123], ["N", 0.1746, 0.8618, 0.6398], ["O", 0.8618, 0.2042, 0.9642], ["O", 0.6056, 0.4347, 0.6761], ["O", 0.7889, 0.6576, 0.9621], ["O", 0.4885, 0.6678, 0.9185], ["Ta", 0.0314, 0.1842, 0.7129], ["O", 0.1108, 0.9713, 0.9039], ["Si", 0.6321, 0.706, 0.7302], ["O", 0.1157, 0.5711, 0.7695], ["N", 0.2935, 0.8783, 0.7561], ["Si", 0.3269, 0.3357, 0.9489], ["Si", 0.1285, 0.7254, 0.7605], ["O", 0.832, 0.1421, 0.6372], ["Ta", 0.9625, 0.9794, 0.8769], ["N", 0.419, 0.2177, 0.7496], ["Si", 0.376, 0.7168, 0.9064], ["Ta", 0.181, 0.0286, 0.6606], ["Ta", 0.1947, 0.5931, 0.8475], ["Si", 0.5244, 0.0341, 0.9284], ["O", 0.989, 0.4922, 0.641], ["N", 0.6736, 0.2908, 0.8751], ["N", 0.9558, 0.135, 0.9007], ["Ta", 0.6627, 0.6642, 0.9303], ["O", 0.3881, 0.2011, 0.857], ["O", 0.7061, 0.8548, 0.6395], ["N", 0.6854, 0.3099, 0.8054], ["O", 0.3274, 0.5007, 0.691], ["O", 0.3136, 0.6757, 0.9669], ["O", 0.6859, 0.3238, 0.6364], ["Si", 0.1681, 0.6597, 0.9505], ["Ta", 0.5048, 0.2906, 0.8917], ["O", 0.3188, 0.6702, 0.6384], ["O", 0.8316, 0.8947, 0.7942], ["Ta", 0.7091, 0.156, 0.79], ["O", 0.1779, 0.267, 0.7994], ["N", 0.4592, 0.141, 0.9172], ["Ta", 0.6515, 0.6136, 0.6643], ["N", 0.3898, 0.4419, 0.8511], ["N", 0.5557, 0.0684, 0.7604], ["N", 0.4993, 0.5311, 0.7389], ["O", 0.1918, 0.6639, 0.6839], ["O", 0.8791, 0.2908, 0.8474], ["Si", 0.8708, 0.3636, 0.9496], ["O", 0.1511, 0.1342, 0.6945], ["Ta", 0.8322, 0.0129, 0.9324], ["O", 0.6818, 0.8469, 0.9624], ["O", 0.6261, 0.5014, 0.9098], ["N", 0.9979, 0.0066, 0.6405], ["Si", 0.3875, 0.0614, 0.7666]]}, "structure_after_r2scan": {"lattice_angstrom": [[9.228, 5.328, 0.0], [-9.228, 5.328, 0.0], [0.0, 0.0, 45.518]], "sites_fractional": [["Si", 0.9944, 0.495, 0.6041], ["Si", 0.1631, 0.8325, 0.6028], ["Si", 0.9985, 0.998, 0.602], ["Si", 0.1654, 0.3346, 0.6014], ["Si", 0.3299, 0.6643, 0.603], ["Si", 0.3319, 0.1663, 0.6011], ["Si", 0.4968, 0.5031, 0.6007], ["Si", 0.6696, 0.834, 0.6023], ["Si", 0.4937, 0.9926, 0.6035], ["Si", 0.6654, 0.327, 0.6013], ["Si", 0.8269, 0.6608, 0.6019], ["Si", 0.8304, 0.1611, 0.6014], ["C", 0.1623, 0.6637, 0.5897], ["C", 0.3317, 0.9988, 0.5883], ["C", 0.1652, 0.1665, 0.5883], ["C", 0.3305, 0.5, 0.5875], ["C", 0.4993, 0.8296, 0.5894], ["C", 0.4995, 0.334, 0.5892], ["C", 0.6656, 0.667, 0.5877], ["C", 0.8331, 0.9979, 0.5873], ["C", 0.6618, 0.1589, 0.5885], ["C", 0.8316, 0.4971, 0.5885], ["C", 0.9956, 0.8293, 0.5889], ["C", 0.9961, 0.3312, 0.5888], ["Si", 0.1654, 0.6658, 0.5475], ["Si", 0.3332, 0.9996, 0.547], ["Si", 0.166, 0.1665, 0.5468], ["Si", 0.3328, 0.5004, 0.5465], ["Si", 0.5001, 0.8326, 0.5473], ["Si", 0.4999, 0.3334, 0.5469], ["Si", 0.6668, 0.6673, 0.5465], ["Si", 0.8334, 0.9994, 0.5464], ["Si", 0.6653, 0.1644, 0.5469], ["Si", 0.8338, 0.4998, 0.5469], ["Si", 0.999, 0.8324, 0.5471], ["Si", 0.9991, 0.3332, 0.547], ["C", 0.1667, 0.5, 0.533], ["C", 0.3333, 0.8333, 0.533], ["C", 0.1667, 1.0, 0.533], ["C", 0.3333, 0.3333, 0.533], ["C", 0.5, 0.6667, 0.533], ["C", 0.5, 0.1667, 0.533], ["C", 0.6667, 0.5, 0.533], ["C", 0.8333, 0.8333, 0.533], ["C", 0.6667, 1.0, 0.533], ["C", 0.8333, 0.3333, 0.533], ["C", 0.0, 0.6667, 0.533], ["C", 0.0, 0.1667, 0.533], ["Si", 0.1667, 0.5, 0.4914], ["Si", 0.3333, 0.8333, 0.4914], ["Si", 0.1667, 1.0, 0.4914], ["Si", 0.3333, 0.3333, 0.4914], ["Si", 0.5, 0.6667, 0.4914], ["Si", 0.5, 0.1667, 0.4914], ["Si", 0.6667, 0.5, 0.4914], ["Si", 0.8333, 0.8333, 0.4914], ["Si", 0.6667, 1.0, 0.4914], ["Si", 0.8333, 0.3333, 0.4914], ["Si", 0.0, 0.6667, 0.4914], ["Si", 0.0, 0.1667, 0.4914], ["C", 0.1667, 0.6667, 0.4776], ["C", 0.3333, 0.0, 0.4776], ["C", 0.1667, 0.1667, 0.4776], ["C", 0.3333, 0.5, 0.4776], ["C", 0.5, 0.8333, 0.4776], ["C", 0.5, 0.3333, 0.4776], ["C", 0.6667, 0.6667, 0.4776], ["C", 0.8333, 0.0, 0.4776], ["C", 0.6667, 0.1667, 0.4776], ["C", 0.8333, 0.5, 0.4776], ["C", 0.0, 0.8333, 0.4776], ["C", 0.0, 0.3333, 0.4776], ["Si", 0.1667, 0.6667, 0.4361], ["Si", 0.3333, 0.0, 0.4361], ["Si", 0.1667, 0.1667, 0.4361], ["Si", 0.3333, 0.5, 0.4361], ["Si", 0.5, 0.8333, 0.4361], ["Si", 0.5, 0.3333, 0.4361], ["Si", 0.6667, 0.6667, 0.4361], ["Si", 0.8333, 0.0, 0.4361], ["Si", 0.6667, 0.1667, 0.4361], ["Si", 0.8333, 0.5, 0.4361], ["Si", 0.0, 0.8333, 0.4361], ["Si", 0.0, 0.3333, 0.4361], ["C", 1.0, 0.5, 0.4224], ["C", 0.1667, 0.8333, 0.4224], ["C", 0.0, 0.0, 0.4224], ["C", 0.1667, 0.3333, 0.4224], ["C", 0.3333, 0.6667, 0.4224], ["C", 0.3333, 0.1667, 0.4224], ["C", 0.5, 0.5, 0.4224], ["C", 0.6667, 0.8333, 0.4224], ["C", 0.5, 1.0, 0.4224], ["C", 0.6667, 0.3333, 0.4224], ["C", 0.8333, 0.6667, 0.4224], ["C", 0.8333, 0.1667, 0.4224], ["Si", 1.0, 0.5, 0.3808], ["Si", 0.1667, 0.8333, 0.3808], ["Si", 0.0, 0.0, 0.3808], ["Si", 0.1667, 0.3333, 0.3808], ["Si", 0.3333, 0.6667, 0.3808], ["Si", 0.3333, 0.1667, 0.3808], ["Si", 0.5, 0.5, 0.3808], ["Si", 0.6667, 0.8333, 0.3808], ["Si", 0.5, 1.0, 0.3808], ["Si", 0.6667, 0.3333, 0.3808], ["Si", 0.8333, 0.6667, 0.3808], ["Si", 0.8333, 0.1667, 0.3808], ["C", 0.1667, 0.6667, 0.3669], ["C", 0.3333, 0.0, 0.3669], ["C", 0.1667, 0.1667, 0.3669], ["C", 0.3333, 0.5, 0.3669], ["C", 0.5, 0.8333, 0.3669], ["C", 0.5, 0.3333, 0.3669], ["C", 0.6667, 0.6667, 0.3669], ["C", 0.8333, 0.0, 0.3669], ["C", 0.6667, 0.1667, 0.3669], ["C", 0.8333, 0.5, 0.3669], ["C", 0.0, 0.8333, 0.3669], ["C", 0.0, 0.3333, 0.3669], ["H", 0.1667, 0.6667, 0.3434], ["H", 0.3333, 0.0, 0.3434], ["H", 0.1667, 0.1667, 0.3434], ["H", 0.3333, 0.5, 0.3434], ["H", 0.5, 0.8333, 0.3434], ["H", 0.5, 0.3333, 0.3434], ["H", 0.6667, 0.6667, 0.3434], ["H", 0.8333, 0.0, 0.3434], ["H", 0.6667, 0.1667, 0.3434], ["H", 0.8333, 0.5, 0.3434], ["H", 0.0, 0.8333, 0.3434], ["H", 0.0, 0.3333, 0.3434], ["Si", 0.0045, 0.5053, 0.0027], ["Si", 0.1665, 0.8313, 0.0001], ["Si", 0.0021, 0.0022, 0.9987], ["Si", 0.1713, 0.3357, 0.0003], ["Si", 0.3345, 0.6694, 0.002], ["Si", 0.334, 0.1678, 0.0001], ["Si", 0.4989, 0.4984, 0.9999], ["Si", 0.6695, 0.8361, 0.9982], ["Si", 0.5049, 0.0033, 0.9979], ["Si", 0.6772, 0.3356, 0.9991], ["Si", 0.827, 0.665, 0.9978], ["Si", 0.8397, 0.1722, 0.0007], ["C", 0.1692, 0.6701, 0.0158], ["C", 0.3356, 0.0006, 0.0125], ["C", 0.1674, 0.1677, 0.0143], ["C", 0.3359, 0.502, 0.0142], ["C", 0.504, 0.8369, 0.0128], ["C", 0.5057, 0.3341, 0.0124], ["C", 0.6641, 0.6673, 0.0129], ["C", 0.8356, 0.0025, 0.0126], ["C", 0.6698, 0.1673, 0.0135], ["C", 0.835, 0.5042, 0.014], ["C", 0.9981, 0.8324, 0.0124], ["C", 0.0047, 0.3363, 0.0144], ["Si", 0.1667, 0.6676, 0.0563], ["Si", 0.3338, 1.0, 0.0547], ["Si", 0.1661, 0.1664, 0.0553], ["Si", 0.3339, 0.5002, 0.0555], ["Si", 0.5013, 0.8344, 0.0548], ["Si", 0.5015, 0.3334, 0.0548], ["Si", 0.6658, 0.6667, 0.0548], ["Si", 0.8337, 0.0004, 0.0548], ["Si", 0.6668, 0.1664, 0.055], ["Si", 0.8331, 0.5011, 0.0553], ["Si", 0.9992, 0.8327, 0.0545], ["Si", 0.001, 0.3334, 0.0557], ["C", 0.1667, 0.5, 0.069], ["C", 0.3333, 0.8333, 0.069], ["C", 0.1667, 1.0, 0.069], ["C", 0.3333, 0.3333, 0.069], ["C", 0.5, 0.6667, 0.069], ["C", 0.5, 0.1667, 0.069], ["C", 0.6667, 0.5, 0.069], ["C", 0.8333, 0.8333, 0.069], ["C", 0.6667, 1.0, 0.069], ["C", 0.8333, 0.3333, 0.069], ["C", 0.0, 0.6667, 0.069], ["C", 0.0, 0.1667, 0.069], ["Si", 0.1667, 0.5, 0.1106], ["Si", 0.3333, 0.8333, 0.1106], ["Si", 0.1667, 1.0, 0.1106], ["Si", 0.3333, 0.3333, 0.1106], ["Si", 0.5, 0.6667, 0.1106], ["Si", 0.5, 0.1667, 0.1106], ["Si", 0.6667, 0.5, 0.1106], ["Si", 0.8333, 0.8333, 0.1106], ["Si", 0.6667, 1.0, 0.1106], ["Si", 0.8333, 0.3333, 0.1106], ["Si", 0.0, 0.6667, 0.1106], ["Si", 0.0, 0.1667, 0.1106], ["C", 0.1667, 0.6667, 0.1245], ["C", 0.3333, 0.0, 0.1245], ["C", 0.1667, 0.1667, 0.1245], ["C", 0.3333, 0.5, 0.1245], ["C", 0.5, 0.8333, 0.1245], ["C", 0.5, 0.3333, 0.1245], ["C", 0.6667, 0.6667, 0.1245], ["C", 0.8333, 0.0, 0.1245], ["C", 0.6667, 0.1667, 0.1245], ["C", 0.8333, 0.5, 0.1245], ["C", 0.0, 0.8333, 0.1245], ["C", 0.0, 0.3333, 0.1245], ["Si", 0.1667, 0.6667, 0.166], ["Si", 0.3333, 0.0, 0.166], ["Si", 0.1667, 0.1667, 0.166], ["Si", 0.3333, 0.5, 0.166], ["Si", 0.5, 0.8333, 0.166], ["Si", 0.5, 0.3333, 0.166], ["Si", 0.6667, 0.6667, 0.166], ["Si", 0.8333, 0.0, 0.166], ["Si", 0.6667, 0.1667, 0.166], ["Si", 0.8333, 0.5, 0.166], ["Si", 0.0, 0.8333, 0.166], ["Si", 0.0, 0.3333, 0.166], ["C", 1.0, 0.5, 0.1797], ["C", 0.1667, 0.8333, 0.1797], ["C", 0.0, 0.0, 0.1797], ["C", 0.1667, 0.3333, 0.1797], ["C", 0.3333, 0.6667, 0.1797], ["C", 0.3333, 0.1667, 0.1797], ["C", 0.5, 0.5, 0.1797], ["C", 0.6667, 0.8333, 0.1797], ["C", 0.5, 1.0, 0.1797], ["C", 0.6667, 0.3333, 0.1797], ["C", 0.8333, 0.6667, 0.1797], ["C", 0.8333, 0.1667, 0.1797], ["Si", 1.0, 0.5, 0.2213], ["Si", 0.1667, 0.8333, 0.2213], ["Si", 0.0, 0.0, 0.2213], ["Si", 0.1667, 0.3333, 0.2213], ["Si", 0.3333, 0.6667, 0.2213], ["Si", 0.3333, 0.1667, 0.2213], ["Si", 0.5, 0.5, 0.2213], ["Si", 0.6667, 0.8333, 0.2213], ["Si", 0.5, 1.0, 0.2213], ["Si", 0.6667, 0.3333, 0.2213], ["Si", 0.8333, 0.6667, 0.2213], ["Si", 0.8333, 0.1667, 0.2213], ["C", 0.1667, 0.6667, 0.2351], ["C", 0.3333, 0.0, 0.2351], ["C", 0.1667, 0.1667, 0.2351], ["C", 0.3333, 0.5, 0.2351], ["C", 0.5, 0.8333, 0.2351], ["C", 0.5, 0.3333, 0.2351], ["C", 0.6667, 0.6667, 0.2351], ["C", 0.8333, 0.0, 0.2351], ["C", 0.6667, 0.1667, 0.2351], ["C", 0.8333, 0.5, 0.2351], ["C", 0.0, 0.8333, 0.2351], ["C", 0.0, 0.3333, 0.2351], ["H", 0.1667, 0.6667, 0.2586], ["H", 0.3333, 0.0, 0.2586], ["H", 0.1667, 0.1667, 0.2586], ["H", 0.3333, 0.5, 0.2586], ["H", 0.5, 0.8333, 0.2586], ["H", 0.5, 0.3333, 0.2586], ["H", 0.6667, 0.6667, 0.2586], ["H", 0.8333, 0.0, 0.2586], ["H", 0.6667, 0.1667, 0.2586], ["H", 0.8333, 0.5, 0.2586], ["H", 0.0, 0.8333, 0.2586], ["H", 0.0, 0.3333, 0.2586], ["N", 0.8082, 0.8339, 0.91], ["O", 0.8261, 0.5987, 0.693], ["O", 0.2549, 0.9842, 0.8092], ["N", 0.4703, 0.4125, 0.8033], ["O", 0.011, 0.7162, 0.7886], ["Si", 0.5247, 0.5206, 0.8336], ["O", 0.3348, 0.6315, 0.7395], ["N", 0.7055, 0.0705, 0.9137], ["O", 0.4547, 0.8775, 0.7014], ["O", 0.519, 0.012, 0.9622], ["Ta", 0.1736, 0.4775, 0.6685], ["O", 0.85, 0.027, 0.6875], ["Ta", 0.4478, 0.8406, 0.7419], ["O", 0.7219, 0.447, 0.745], ["N", 0.3192, 0.1728, 0.9625], ["O", 0.2745, 0.9653, 0.689], ["N", 0.0139, 0.5094, 0.9651], ["O", 0.0108, 0.8302, 0.8541], ["Ta", 0.7772, 0.4021, 0.8383], ["N", 0.997, 0.5638, 0.8412], ["N", 0.9005, 0.3713, 0.9141], ["O", 0.0843, 0.3796, 0.8719], ["O", 0.0042, 0.6581, 0.7333], ["O", 0.2019, 0.4813, 0.8114], ["N", 0.7833, 0.7185, 0.7428], ["Ta", 0.308, 0.2086, 0.8165], ["O", 0.0318, 0.3217, 0.69], ["Ta", 0.3226, 0.8379, 0.6681], ["O", 0.4792, 0.4773, 0.9628], ["O", 0.2611, 0.7568, 0.8315], ["Si", 0.7033, 0.8625, 0.8226], ["O", 0.7822, 0.3032, 0.6941], ["Si", 0.3202, 0.4749, 0.7302], ["O", 0.6067, 0.6854, 0.6968], ["N", 0.6453, 0.9804, 0.819], ["O", 0.4695, 0.964, 0.6392], ["O", 0.4275, 0.8757, 0.9115], ["N", 0.1647, 0.8172, 0.9611], ["Si", 0.797, 0.8697, 0.7596], ["O", 0.1736, 0.3574, 0.6369], ["O", 0.3448, 0.6551, 0.8726], ["O", 0.8125, 0.9145, 0.851], ["Ta", 0.5419, 0.3627, 0.7694], ["N", 0.0049, 0.0005, 0.9603], ["Si", 0.8343, 0.6012, 0.7298], ["Ta", 0.0844, 0.3449, 0.7801], ["O", 0.6597, 0.5023, 0.8465], ["O", 0.8837, 0.2129, 0.7779], ["O", 0.7197, 0.3394, 0.9639], ["O", 0.1954, 0.3411, 0.9642], ["Ta", 0.0932, 0.7657, 0.8264], ["O", 0.3201, 0.1631, 0.6376], ["O", 0.9222, 0.0211, 0.7448], ["Ta", 0.1661, 0.9893, 0.9432], ["Ta", 0.2095, 0.2964, 0.8767], ["Ta", 0.845, 0.2363, 0.8857], ["O", 0.5804, 0.6908, 0.8274], ["O", 0.1329, 0.1201, 0.8544], ["Ta", 0.7971, 0.4256, 0.6682], ["O", 0.2021, 0.6325, 0.9178], ["N", 0.1597, 0.3278, 0.7422], ["O", 0.4994, 0.533, 0.6362], ["Si", 0.8422, 0.0047, 0.6525], ["O", 0.8015, 0.6382, 0.6381], ["N", 0.6197, 0.8196, 0.7496], ["N", 0.3179, 0.3099, 0.9115], ["N", 0.1686, 0.852, 0.6404], ["O", 0.8617, 0.1987, 0.9639], ["O", 0.5919, 0.4099, 0.6759], ["O", 0.7895, 0.6519, 0.9624], ["O", 0.4878, 0.6635, 0.9195], ["Ta", 0.0114, 0.1567, 0.7132], ["O", 0.1184, 0.9588, 0.9047], ["Si", 0.6075, 0.6655, 0.7329], ["O", 0.0754, 0.5186, 0.7694], ["N", 0.2641, 0.8295, 0.7609], ["Si", 0.3281, 0.3283, 0.9481], ["Si", 0.0958, 0.6773, 0.7626], ["O", 0.8304, 0.1375, 0.6371], ["Ta", 0.9603, 0.949, 0.8773], ["N", 0.376, 0.1735, 0.7732], ["Si", 0.3728, 0.7076, 0.9063], ["Ta", 0.1763, 0.0182, 0.6606], ["Ta", 0.1843, 0.5575, 0.8462], ["Si", 0.5349, 0.0325, 0.9259], ["O", 0.9813, 0.4802, 0.6414], ["N", 0.6932, 0.2968, 0.8747], ["N", 0.9707, 0.1229, 0.9001], ["Ta", 0.6611, 0.6584, 0.9311], ["O", 0.4074, 0.2042, 0.8526], ["O", 0.7005, 0.8507, 0.6391], ["N", 0.6668, 0.3088, 0.8022], ["O", 0.3143, 0.4773, 0.6935], ["O", 0.312, 0.6716, 0.9669], ["O", 0.679, 0.3123, 0.6362], ["Si", 0.1659, 0.6559, 0.951], ["Ta", 0.5182, 0.2938, 0.8888], ["O", 0.3161, 0.6626, 0.6393], ["O", 0.8101, 0.8731, 0.795], ["Ta", 0.6925, 0.1363, 0.7951], ["O", 0.1516, 0.2259, 0.8007], ["N", 0.4793, 0.1477, 0.9144], ["Ta", 0.6413, 0.5909, 0.6658], ["N", 0.3599, 0.4226, 0.8518], ["N", 0.5223, 0.026, 0.7679], ["N", 0.4805, 0.4902, 0.742], ["O", 0.1834, 0.6499, 0.684], ["O", 0.8497, 0.2668, 0.8389], ["Si", 0.871, 0.3578, 0.9496], ["O", 0.136, 0.1118, 0.6958], ["Ta", 0.8399, 0.0123, 0.9312], ["O", 0.6847, 0.8425, 0.962], ["O", 0.6266, 0.4982, 0.9097], ["N", 0.9948, 0.0009, 0.6405], ["Si", 0.3497, 0.9971, 0.7779]]}, "definitions": "The barrier for holes is the channel's valence edge less the insulator's, and that for electrons is the insulator's conduction edge less the channel's. By our own rule, the glass's valence edge passes over one filled level for every 20 anions, which in oxides usually puts it 0.2 to 0.7 eV under the highest, and with nitrogen can put it further. Its conduction edge passes over up to as many empty levels that are spread over fewer than ten atoms.", "run_times": ["r²SCAN and HSE06 on the channel's crystal (8 atoms): 8 s on 16 vCPUs (Intel Xeon).", "melt, quench and vibrations of the glass with PET-MAD, 6 runs (105 atoms): 1,956 to 2,543 s each on 4 vCPUs (AMD EPYC).", "r²SCAN relaxation of the glass in the DFT code, 6 runs (105 atoms): 209 to 774 s each on 16 vCPUs (Intel Xeon).", "levels of the glass in the DFT code, once with HSE06 and twice with dielectric-dependent PBE0, 6 runs (105 atoms): 257 to 499 s each on 16 vCPUs (Intel Xeon).", "melt and quench of the insulator on the channel with PET-MAD, 10 runs (283 atoms): 594 to 4,422 s each on 16 vCPUs (AMD EPYC, Intel Xeon).", "r²SCAN relaxation of the stack in the DFT code, 10 runs (379 atoms): 228 to 555 s each on 16 vCPUs (Intel Xeon)."]}